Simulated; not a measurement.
{"formula": "Ba4AuSe3", "space_group": "Pmmm", "property": "plasma frequency and Fermi velocity", "method": {"name": "r²SCAN+rVV10", "program": "The DFT code and BoltzTraP2 26.3.1", "known_error": "In our tests on 28 metals, its plasma frequencies missed the measured ones by 13% in the median and were mostly too high, most of all in the magnets Fe and FeSn, at 1.7 and 2.6 times the measured."}, "notes": ["BoltzTraP2 interpolated the bands from 878 irreducible k-points. The sums over the Fermi surface are at 300 K, without spin–orbit coupling. The plasma frequency is Drude's, unscreened. All electrons are taken to have one mean free path λ, which isn't calculated. Correlations that make electrons heavier are left out.", "These are the figures of the magnetic order that is given, and can change much with that order."], "caution": "The crystal's structure or ground state is in some doubt; see the notes after the results.", "values": {"plasma_frequency_eV": 1.98, "rms_fermi_velocity_1e5_m_per_s": 3.26, "resistivity_times_mean_free_path_1e-16_ohm_m2": 43.9, "lowest_plasma_frequency_eV": 1.72, "highest_plasma_frequency_eV": 2.13, "resistivity_times_mean_free_path_along_best_axis_1e-16_ohm_m2": 36.7, "resistivity_times_mean_free_path_along_worst_axis_1e-16_ohm_m2": 64.1, "spin_polarisation_of_current_percent": 32}, "structure": {"cell": {"a": 4.636, "b": 6.592, "c": 9.468}, "sites": [["Ba", "1a", 0, 0, 0], ["Ba", "1c", 0, 0, 0.5], ["Ba", "2t", 0.5, 0.5, 0.2556], ["Au", "1e", 0, 0.5, 0], ["Se", "1g", 0, 0.5, 0.5], ["Se", "2s", 0.5, 0, 0.2515]], "relaxed_in": "r²SCAN+rVV10", "starting_structure": "a calculated one from the Open Quantum Materials Database"}, "ground_state": {"method": "r²SCAN+rVV10", "program": "dft", "energy_above_hull_meV_per_atom": 83, "magnetic_order": "ferromagnetic", "kind_of_order_is_decided_in_this_method": false}, "notes_on_the_results": {"notes": ["The plasma frequency is 2.13 eV along a, 2.06 along b and 1.72 along c, with a root mean square of 1.98.", "The resistivity times λ is 36.7 × 10⁻¹⁶ Ω m² along a, 39.2 along b and 64.1 along c, with a harmonic mean of 43.9.", "The mean plasma frequency is 1.61 eV for the majority spin and 1.15 eV for the minority spin, which add in squares. In these sums the two spins have 0.29 and 0.22 states per eV and atom, with root-mean-square velocities of 3.53 and 2.88 × 10⁵ m/s. With one relaxation time, the current's spin polarisation is 32%, in favour of the majority spin.", "The remaining notes are on the crystal's structure and ground state.", "The magnetic order is undecided, since no order with opposed spins was tried. DFT often gives a metal weak moments that the real one lacks, so this one's may not be real."]}, "run_times": {"this_property": ["r²SCAN+rVV10 single point with band energies, 7 runs (8 atoms, 320 k-points, spin-polarised): from 21 s (bands at 132 k-points) to 49 s (bands at 878 k-points) on 16 vCPUs (AMD EPYC), summing to 4.3 min.", "BoltzTraP2, band interpolation and Boltzmann transport, 4 runs (8 atoms, 6 bands): from 2 s (132 irreducible k-points) to 5 s (878 irreducible k-points) on 4 vCPUs (AMD EPYC), summing to 14 s.", "Together these used 70 vCPU-minutes."]}}